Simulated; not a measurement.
{"formula": "FeF2", "space_group": "P4_2/mnm", "property": "magnetic ground state among collinear orders", "method": {"name": "r²SCAN+U (U = 2.5 eV on Fe)", "program": "dft", "known_error": "On oxides and halides with a U in our tests, it told rightly whether a magnet has a net moment or is an antiferromagnet in 158 of 184, missed measured ordered moments by 0.3 μB on average, and gave an order to 10 of 11 that really have none."}, "notes": ["The moments are spins alone, and a site's is that within a sphere whose radius is about 0.4 of its atom's shortest bond.", "In our tests on five chlorides and bromides, the gap in r²SCAN with a U was up to 1.5 eV too narrow. We have tested no fluoride, whose gap may be several eV too narrow."], "caution": "Some of these results are doubtful; see the notes after them.", "structure": {"cell": {"a": 4.704, "c": 3.322}, "sites": [["Fe", "2a", 0, 0, 0], ["F", "4f", 0.3007, 0.3007, 0]], "relaxed_in": "r²SCAN+U (U = 2.5 eV on Fe)", "starting_structure": "a measured one from the Crystallography Open Database"}, "values": {"magnetic_order": "antiferromagnetic", "kind_of_order_is_decided_in_this_method": true, "net_moment_μB_per_formula_unit": 0.0, "site_moments_μB": {"Fe": [3.45, -3.45]}, "list_of_orders": [{"order": "the ground state's order (spins opposed in none of the Fe–Fe pairs at 3.32 Å, all at 3.72 Å and none at 4.70 Å)", "energy_meV_per_magnetic_atom": -19.3}, {"order": "spins opposed in none of the Fe–Fe pairs at 3.32 Å, half at 3.72 Å and all at 4.70 Å", "energy_meV_per_magnetic_atom": -10.4}, {"order": "spins opposed in none of the Fe–Fe pairs at 3.32 Å, half at 3.72 Å and half at 4.70 Å", "energy_meV_per_magnetic_atom": -10.1}, {"order": "spins opposed in all of the Fe–Fe pairs at 3.32 Å, half at 3.72 Å and half at 4.70 Å", "energy_meV_per_magnetic_atom": -9.0}, {"order": "parallel spins", "energy_meV_per_magnetic_atom": 0}]}, "measured": ["The measured magnetic order is antiferromagnetic, at low temperature (quoted by Joshi et al., Scientific Reports, 2020).", "The measured ordered moment of its Fe atoms is 4.05 μB, at a low temperature (quoted by Chatterji and Hansen, arXiv:1106.1349, 2011).", "A real order can be non-collinear, or repeat over a longer distance than any of the few arrangements that are calculated.", "An ordered moment that is measured by neutrons includes the orbital part, and in an antiferromagnet is lowered by zero-point fluctuations of the spins, while a calculated one is the spin within a sphere.", "Measured on FeF2 (amorphous): saturation moment per atom 1.3 μB (film, approximate; saturated at high field, below 21 K, magnetization)."], "ground_state": {"method": "r²SCAN+U", "program": "dft", "energy_above_hull_meV_per_atom": 0}, "notes_on_the_results": {"notes": ["By their coarse meshes of k-points, the list's energies can be several meV off.", "Only estimates put some other structures of this formula higher, so one may still be lower. They rest partly on a stored DFT result in the DFT code's r²SCAN+U+rVV10, shifted by a fit to the scale of the DFT code's r²SCAN+U, and partly on a structure that a learned potential relaxed, and DFT didn't.", "Spins are parallel out to 3.32 Å, and opposed in all of the Fe–Fe pairs at 3.72 Å and in none at 4.70 Å. The spins form alternating (100) layers, 2.4 Å apart.", "This is the lowest state found from nine collinear starts. The list's distances and energies, per Fe, are from rougher runs with fewer k-points, on the structure relaxed from parallel spins. With the full k-points, and relaxed only where that promised a gain, this state lies 19.3 meV per Fe below parallel spins. The list leaves out further states, from −9.0 up.", "The electrons with a U may settle in several states, and this is the lowest that a search found in this cell."]}}